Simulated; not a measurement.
{"formula": "AgCu2TaSe4", "space_group": "P-42m", "property": "band gap", "method": {"name": "HSE06, without phonons or spin–orbit coupling, but for the values that name the coupling", "program": "dft", "known_error": "In our tests on nine compounds of Cu with an early transition metal, HSE06 was usually too wide, by 0.3 eV on average, and in two such oxides of Ag it was within 0.25."}, "notes": ["The change that spin–orbit coupling makes to the gap is from HSE06 made self-consistent with it."], "values": {"band_gap_eV": 2.32, "gap_type": "indirect", "valence_top_at": "A", "conduction_bottom_at": "Z", "least_direct_gap_eV": 2.98, "least_direct_gap_at": "X", "band_gap_with_spin_orbit_eV": 2.28, "least_direct_gap_with_spin_orbit_eV": 2.95}, "structure": {"cell": {"a": 5.651, "c": 6.056}, "sites": [["Ag", "1a", 0, 0, 0], ["Cu", "2f", 0.5, 0, 0.5], ["Ta", "1c", 0, 0, 0.5], ["Se", "4n", 0.2555, 0.2555, 0.2748]], "relaxed_in": "r²SCAN+rVV10", "starting_structure": "a calculated one, made by putting other elements into a structure from the Materials Project or the Crystallography Open Database and relaxing it with the learned potential PET-OMat"}, "ground_state": {"method": "r²SCAN+rVV10", "program": "dft", "energy_above_hull_meV_per_atom": 0, "band_gap_eV": 1.68, "band_gap_with_spin_orbit_eV": 1.65, "magnetic_order": "none"}, "run_times": {"this_property": ["HSE06 single point with band energies, 2 runs (8 atoms): 12 s (3×3×3 k-mesh, bands at 3 k-points) and 19 s (54 k-points, bands at 9 k-points) on 16 vCPUs (AMD EPYC).", "HSE06+SOC single point with band energies (8 atoms, 3×3×3 k-mesh, bands at 3 k-points): 78 s on 16 vCPUs (AMD EPYC).", "Together these used 29 vCPU-minutes."]}}